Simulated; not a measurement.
{"formula": "Cu8O8(NO3)", "space_group": "Fmm2", "property": "plasma frequency and Fermi velocity", "method": {"name": "r²SCAN", "program": "The DFT code and BoltzTraP2 26.3.1", "known_error": "In our tests on 28 metals, its plasma frequencies missed the measured ones by 13% in the median and were mostly too high, most of all in the magnets Fe and FeSn, at 1.7 and 2.6 times the measured."}, "notes": ["BoltzTraP2 interpolated the bands from 744 irreducible k-points. The sums over the Fermi surface are at 300 K, without spin–orbit coupling, averaged over magnetic domains. The plasma frequency is Drude's, unscreened. All electrons are taken to have one mean free path λ, which isn't calculated. Correlations that make electrons heavier are left out.", "These are the figures of the magnetic order that is given, and can change much with that order.", "The remaining notes are on the crystal's structure and ground state.", "Without a U, r²SCAN can turn an insulating oxide or halide with moments into a metal.", "r²SCAN can give a metal moments that are too large, or that the real one lacks, and can choose the wrong order."], "caution": "Some of these results are doubtful; see the notes after them.", "values": {"plasma_frequency_eV": 0.75, "rms_fermi_velocity_1e5_m_per_s": 1.34, "resistivity_times_mean_free_path_1e-16_ohm_m2": 124, "lowest_plasma_frequency_eV": 0.66, "highest_plasma_frequency_eV": 0.84, "resistivity_times_mean_free_path_along_best_axis_1e-16_ohm_m2": 106, "resistivity_times_mean_free_path_along_worst_axis_1e-16_ohm_m2": 141, "spin_polarisation_of_current_percent": 100}, "structure": {"cell": {"a": 8.898, "b": 9.325, "c": 10.124}, "sites": [["Cu", "4a", 0, 0, 0], ["Cu", "4a", 0, 0, 0.2346], ["Cu", "8b", 0.25, 0.25, 0.1145], ["Cu", "8c", 0, 0.2482, 0.8621], ["Cu", "8d", 0.2492, 0, 0.3641], ["N", "4a", 0, 0, 0.6252], ["O", "4a", 0, 0, 0.7497], ["O", "8c", 0, 0.1168, 0.5655], ["O", "16e", 0.1483, 0.1431, 0.2566], ["O", "16e", 0.148, 0.14, 0.9735]], "relaxed_in": "r²SCAN", "starting_structure": "a calculated one from the Materials Project"}, "ground_state": {"method": "r²SCAN", "program": "dft", "energy_above_hull_meV_per_atom": 50, "magnetic_order": "ferrimagnetic", "kind_of_order_is_decided_in_this_method": false}, "notes_on_the_results": {"notes": ["The plasma frequency is 0.84 eV along a, 0.75 along b and 0.66 along c, with a root mean square of 0.75.", "The resistivity times λ is 106 × 10⁻¹⁶ Ω m² along a, 131 along b and 141 along c, with a harmonic mean of 124.", "The mean plasma frequency is 0.75 eV for the majority spin and 0.04 eV for the minority spin, which add in squares. In these sums the two spins have 0.13 and 0.00 states per eV and atom. With one relaxation time, the current's spin polarisation is 100%, in favour of the majority spin.", "In this method it has few carriers, whose number rests on a slight overlap of the bands, so these figures are only rough.", "The remaining notes are on the crystal's structure and ground state.", "The magnetic order is undecided, since the lowest states are too close to rank with confidence."]}, "run_times": {"this_property": ["r²SCAN single point with band energies, 6 runs (20 atoms, 432 k-points, spin-polarised): from 1.8 min (bands at 100 k-points) to 3.0 min (bands at 372 k-points) on 16 vCPUs (AMD EPYC), summing to 15 min.", "BoltzTraP2, band interpolation and Boltzmann transport, 3 runs (20 atoms, 7 bands): from 6 s (100 irreducible k-points) to 8 s (744 irreducible k-points) on 4 vCPUs (AMD EPYC), summing to 20 s.", "Together these used 4.0 vCPU-hours."]}}